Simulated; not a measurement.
{"pair": "Al–Al", "atomic_numbers": [13, 13], "series": ["Short-range repulsion between Al and another atom", "Short-range repulsion between two atoms of one element"], "about": "The energy of two neutral atoms as they're pushed together, over that of the separate atoms in the same method. It sets how an ion scatters and slows in plasma etching, sputtering and implantation. Each value is that of the lowest electronic state found with the nuclei at rest. A real collision can be too fast to stay in that state, and can eject electrons, and in a solid the neighbours change the last few eV.", "method": "All-electron calculations in PySCF, spin-unrestricted, with scalar relativity (spin-free X2C), Gaussian nuclei, density fitting and no spin–orbit coupling. The basis is Dyall's uncontracted all-electron triple-zeta one, to which we added even-tempered diffuse functions, and d and f functions in its gaps. It has no counterpoise correction. Of the functionals, r²SCAN is the main one, and only ωB97M-V has a term for dispersion.", "search": "At each distance r²SCAN searched the spins and the numbers of filled σ, π, δ and φ orbitals, in the like double-zeta basis, with real orbitals and the symmetry C2v. It moved one electron at a time, tried the neighbouring distances' configurations and orbitals, and tried opposite spins on the two atoms. The other methods ranked up to twelve of its configurations within 2 eV of its lowest, in that basis. Its own lowest few and each of theirs were then run in the triple-zeta basis, where each method gives its lowest. They all start from r²SCAN's orbitals, so they can miss a state that it puts higher or lacks, as where Hartree–Fock would part the two spins further, or slide into another of the same symmetry. No solution's stability was tested, so one may be a saddle point, and too high. For each free atom, up to eight within 2 eV were run in every method. A d-block atom was also run from every high-spin filling of its s and d orbitals, and of their hybrids. Under about 100 eV, Hartree–Fock then made a like search of its own for the pair, and gives the lower of its two results. MP2 and CCSD(T) weren't run on that search's states.", "correlated_methods": "CCSD(T) is unrestricted MP2 in the triple-zeta basis, plus the difference between CCSD(T) and MP2 in the double-zeta one, without its highest empty orbitals. For the pair it's the lowest over the configurations that are lowest in r²SCAN, ωB97M-V or MP2. A run with an amplitude over 0.6 has broken down, and isn't counted, for the pair or for an atom. CCSD(T) also needs the same Hartree–Fock determinant in both bases. So under 100 eV it isn't given where a jump in the difference between their MP2 correlation energies suggests otherwise, as at about 0.2% of points. MP2 and CCSD(T) correlate all 26 electrons.", "formulas": "ZBL, Kr–C and Molière aren't calculations of this pair. They're the general screened Coulomb formulas that simulators of sputtering and implantation use, with the last two on Firsov's screening length, as in SDTrimSP's manual (Mutzke et al., report IPP 2019-02).", "numerical_checks": "A sample of 89 pairs was searched again, about twice as widely. Atoms with open d shells are the hardest to search, and there is one such atom in 39 of those pairs, and two in 14. Of the sample's 1845 distances, the second search was over 0.05 eV lower at 5 (at worst by 0.08 eV, for Mg–La at 2.2 Å, or 4% of its energy of 2.11 eV), and the first at 4 (at worst by 0.12 eV, for Br–Zr at 2 Å, or 7.1% of its energy of -1.67 eV). At 24 test geometries of 12 pairs, a much finer grid, exact integrals on the same density, and dropping fewer nearly dependent functions each moved r²SCAN's repulsion by at most 0.004 eV, and at most 0.7%.", "lab_check": "This sort of pair hasn't been checked against measurements, which we have only for pairs of noble gases. Pairs of noble gases missed our check against 26 curves of 14 pairs, which were fitted to the scattering of fast beams between 1954 and 1974, and mostly come from one review (Leonas, Sov. Phys. Usp. 15, 266 (1973)). At the middles of those curves, from 0.4 to 78 eV, r²SCAN's closest approach is off by a mean 5.4% (the mark was 5%, the signed mean is +3.7% and the worst 13%), CCSD(T)'s by 5.4% and the ZBL formula's by 9.7%. In its changes between pairs, of a mean 0.61 Å, r²SCAN is off by 21% (the mark was a third), with the right sign in 219 of the 222 over 0.1 Å.", "free_atoms_in_r²SCAN": {"Al": {"spin": 1, "highest_filled_level_eV": -3.33}}, "energies_eV": [{"distance_Å": 0.1, "r²SCAN": 12486.2, "LDA": 12473.7, "PBE0": 12485.8, "ωB97M-V": 12489.5, "Hartree–Fock": 12499.8, "MP2": 12488.3, "CCSD(T)": 12490.2, "ZBL": 11969.2, "Kr–C": 12436.1, "Molière": 11872.3}, {"distance_Å": 0.125, "r²SCAN": 8767.8, "LDA": 8754.9, "PBE0": 8767.1, "ωB97M-V": 8770.5, "Hartree–Fock": 8780.3, "MP2": 8770.0, "CCSD(T)": 8771.7, "ZBL": 8323.4, "Kr–C": 8677.3, "Molière": 8300.2}, {"distance_Å": 0.15, "r²SCAN": 6472.0, "LDA": 6459.3, "PBE0": 6471.0, "ωB97M-V": 6474.1, "Hartree–Fock": 6483.4, "MP2": 6474.0, "CCSD(T)": 6475.4, "ZBL": 6075.2, "Kr–C": 6363.3, "Molière": 6095.5}, {"distance_Å": 0.2, "r²SCAN": 3828.0, "LDA": 3817.6, "PBE0": 3827.2, "ωB97M-V": 3829.8, "Hartree–Fock": 3837.2, "MP2": 3829.9, "CCSD(T)": 3830.8, "ZBL": 3554.0, "Kr–C": 3774.1, "Molière": 3629.5}, {"distance_Å": 0.25, "r²SCAN": 2413.0, "LDA": 2404.6, "PBE0": 2412.1, "ωB97M-V": 2414.1, "Hartree–Fock": 2419.6, "MP2": 2413.7, "CCSD(T)": 2414.3, "ZBL": 2254.5, "Kr–C": 2437.5, "Molière": 2365.0}, {"distance_Å": 0.3, "r²SCAN": 1602.1, "LDA": 1595.0, "PBE0": 1601.3, "ωB97M-V": 1602.9, "Hartree–Fock": 1607.2, "MP2": 1602.1, "CCSD(T)": 1602.6, "ZBL": 1509.5, "Kr–C": 1663.8, "Molière": 1639.5}, {"distance_Å": 0.35, "r²SCAN": 1117.2, "LDA": 1110.9, "PBE0": 1116.4, "ωB97M-V": 1117.8, "Hartree–Fock": 1121.1, "MP2": 1117.3, "CCSD(T)": 1117.3, "ZBL": 1051.4, "Kr–C": 1180.6, "Molière": 1188.9}, {"distance_Å": 0.4, "r²SCAN": 816.4, "LDA": 810.7, "PBE0": 815.5, "ωB97M-V": 816.9, "Hartree–Fock": 819.9, "MP2": 816.4, "CCSD(T)": 816.5, "ZBL": 755.2, "Kr–C": 862.4, "Molière": 891.6}, {"distance_Å": 0.45, "r²SCAN": 623.9, "LDA": 618.5, "PBE0": 623.0, "ωB97M-V": 624.3, "Hartree–Fock": 627.4, "MP2": 624.0, "CCSD(T)": 624.1, "ZBL": 556.2, "Kr–C": 644.3, "Molière": 685.9}, {"distance_Å": 0.5, "r²SCAN": 494.4, "LDA": 489.1, "PBE0": 494.1, "ωB97M-V": 494.8, "Hartree–Fock": 500.8, "MP2": 495.1, "CCSD(T)": 495.4, "ZBL": 418.1, "Kr–C": 490.3, "Molière": 538.1}, {"distance_Å": 0.6, "r²SCAN": 291.3, "LDA": 287.8, "PBE0": 290.9, "ωB97M-V": 291.3, "Hartree–Fock": 294.4, "MP2": 291.2, "CCSD(T)": 291.5, "ZBL": 248.3, "Kr–C": 296.8, "Molière": 345.5}, {"distance_Å": 0.7, "r²SCAN": 171.0, "LDA": 168.9, "PBE0": 171.1, "ωB97M-V": 171.4, "Hartree–Fock": 173.2, "MP2": 171.1, "CCSD(T)": 171.3, "ZBL": 155.1, "Kr–C": 188.1, "Molière": 230.7}, {"distance_Å": 0.8, "r²SCAN": 105.3, "LDA": 103.8, "PBE0": 105.6, "ωB97M-V": 106.0, "Hartree–Fock": 107.2, "MP2": 105.5, "CCSD(T)": 105.7, "ZBL": 100.7, "Kr–C": 123.7, "Molière": 158.1}, {"distance_Å": 0.9, "r²SCAN": 68.43, "LDA": 67.22, "PBE0": 68.74, "ωB97M-V": 69.08, "Hartree–Fock": 70.17, "MP2": 68.63, "CCSD(T)": 68.81, "ZBL": 67.27, "Kr–C": 83.67, "Molière": 110.4}, {"distance_Å": 1.0, "r²SCAN": 46.64, "LDA": 45.67, "PBE0": 46.97, "ωB97M-V": 47.26, "Hartree–Fock": 48.34, "MP2": 46.92, "CCSD(T)": 47.08, "ZBL": 46.03, "Kr–C": 57.96, "Molière": 78.13}, {"distance_Å": 1.1, "r²SCAN": 33.01, "LDA": 32.21, "PBE0": 33.34, "ωB97M-V": 33.59, "Hartree–Fock": 34.68, "MP2": 33.34, "CCSD(T)": 33.5, "ZBL": 32.11, "Kr–C": 40.91, "Molière": 55.9}, {"distance_Å": 1.2, "r²SCAN": 23.93, "LDA": 23.25, "PBE0": 24.25, "ωB97M-V": 24.48, "Hartree–Fock": 25.57, "MP2": 24.29, "CCSD(T)": 24.44, "ZBL": 22.77, "Kr–C": 29.33, "Molière": 40.33}, {"distance_Å": 1.3, "r²SCAN": 17.5, "LDA": 16.75, "PBE0": 17.7, "ωB97M-V": 17.94, "Hartree–Fock": 19.09, "MP2": 17.72, "CCSD(T)": 17.79, "ZBL": 16.38, "Kr–C": 21.3, "Molière": 29.31}, {"distance_Å": 1.4, "r²SCAN": 12.49, "LDA": 11.79, "PBE0": 12.66, "ωB97M-V": 12.9, "Hartree–Fock": 14.04, "MP2": 12.7, "CCSD(T)": 12.78, "ZBL": 11.93, "Kr–C": 15.62, "Molière": 21.43}, {"distance_Å": 1.5, "r²SCAN": 8.623, "LDA": 7.961, "PBE0": 8.775, "ωB97M-V": 9.027, "Hartree–Fock": 10.11, "MP2": 8.824, "CCSD(T)": 8.905, "ZBL": 8.797, "Kr–C": 11.56, "Molière": 15.75}, {"distance_Å": 1.6, "r²SCAN": 5.639, "LDA": 5.027, "PBE0": 5.785, "ωB97M-V": 6.049, "Hartree–Fock": 7.036, "MP2": 5.837, "CCSD(T)": 5.918, "ZBL": 6.557, "Kr–C": 8.612, "Molière": 11.63}, {"distance_Å": 1.8, "r²SCAN": 1.666, "LDA": 1.183, "PBE0": 1.839, "ωB97M-V": 2.127, "Hartree–Fock": 2.924, "MP2": 1.9, "CCSD(T)": 1.975, "ZBL": 3.752, "Kr–C": 4.862, "Molière": 6.407}, {"distance_Å": 2.0, "r²SCAN": -0.42, "LDA": -0.801, "PBE0": -0.226, "ωB97M-V": 0.069, "Hartree–Fock": 0.772, "MP2": -0.142, "CCSD(T)": -0.08, "ZBL": 2.225, "Kr–C": 2.793, "Molière": 3.575}, {"distance_Å": 2.2, "r²SCAN": -1.361, "LDA": -1.683, "PBE0": -1.163, "ωB97M-V": -0.886, "Hartree–Fock": -0.176, "MP2": -1.047, "CCSD(T)": -1.003, "ZBL": 1.36, "Kr–C": 1.624, "Molière": 2.015}], "closest_approach": {"about": "The turning point of a head-on collision with that energy in the centre-of-mass frame, by interpolating each method's energies.", "values": [{"energy_eV": 1, "distance_Å": {"r²SCAN": 1.85, "LDA": 1.814, "PBE0": 1.865, "ωB97M-V": 1.892, "Hartree–Fock": 1.971, "MP2": 1.871, "CCSD(T)": 1.877, "ZBL": 2.331, "Kr–C": 2.382, "Molière": 2.448}, "formulas'_errors_in_%_of_r²SCAN's_distance": {"ZBL": 26.0, "Kr–C": 28.8, "Molière": 32.3}, "of_the_methods_but_Hartree–Fock": {"spread_in_%_of_r²SCAN's_distance": 4.2, "against_ZBL": "all stop the atoms closer together"}}, {"energy_eV": 3, "distance_Å": {"r²SCAN": 1.718, "LDA": 1.69, "PBE0": 1.727, "ωB97M-V": 1.743, "Hartree–Fock": 1.795, "MP2": 1.73, "CCSD(T)": 1.735, "ZBL": 1.884, "Kr–C": 1.974, "Molière": 2.061}, "formulas'_errors_in_%_of_r²SCAN's_distance": {"ZBL": 9.7, "Kr–C": 14.9, "Molière": 20.0}, "of_the_methods_but_Hartree–Fock": {"spread_in_%_of_r²SCAN's_distance": 3.1, "against_ZBL": "all stop the atoms closer together"}}, {"energy_eV": 10, "distance_Å": {"r²SCAN": 1.461, "LDA": 1.443, "PBE0": 1.466, "ωB97M-V": 1.472, "Hartree–Fock": 1.503, "MP2": 1.467, "CCSD(T)": 1.469, "ZBL": 1.458, "Kr–C": 1.549, "Molière": 1.65}, "formulas'_errors_in_%_of_r²SCAN's_distance": {"ZBL": -0.3, "Kr–C": 6.0, "Molière": 12.9}, "of_the_methods_but_Hartree–Fock": {"spread_in_%_of_r²SCAN's_distance": 2.0, "against_ZBL": "they disagree on the sign"}}, {"energy_eV": 30, "distance_Å": {"r²SCAN": 1.129, "LDA": 1.121, "PBE0": 1.133, "ωB97M-V": 1.135, "Hartree–Fock": 1.147, "MP2": 1.133, "CCSD(T)": 1.134, "ZBL": 1.119, "Kr–C": 1.193, "Molière": 1.293}, "formulas'_errors_in_%_of_r²SCAN's_distance": {"ZBL": -0.9, "Kr–C": 5.7, "Molière": 14.5}, "of_the_methods_but_Hartree–Fock": {"spread_in_%_of_r²SCAN's_distance": 1.2, "against_ZBL": "all stop the atoms farther apart"}}, {"energy_eV": 100, "distance_Å": {"r²SCAN": 0.811, "LDA": 0.808, "PBE0": 0.812, "ωB97M-V": 0.813, "Hartree–Fock": 0.816, "MP2": 0.812, "CCSD(T)": 0.812, "ZBL": 0.802, "Kr–C": 0.854, "Molière": 0.928}, "formulas'_errors_in_%_of_r²SCAN's_distance": {"ZBL": -1.2, "Kr–C": 5.2, "Molière": 14.4}, "of_the_methods_but_Hartree–Fock": {"spread_in_%_of_r²SCAN's_distance": 0.6, "against_ZBL": "all stop the atoms farther apart"}}, {"energy_eV": 300, "distance_Å": {"r²SCAN": 0.594, "LDA": 0.592, "PBE0": 0.594, "ωB97M-V": 0.594, "Hartree–Fock": 0.596, "MP2": 0.594, "CCSD(T)": 0.595, "ZBL": 0.562, "Kr–C": 0.598, "Molière": 0.634}, "formulas'_errors_in_%_of_r²SCAN's_distance": {"ZBL": -5.4, "Kr–C": 0.6, "Molière": 6.7}, "of_the_methods_but_Hartree–Fock": {"spread_in_%_of_r²SCAN's_distance": 0.4, "against_ZBL": "all stop the atoms farther apart"}}, {"energy_eV": 1000, "distance_Å": {"r²SCAN": 0.3669, "LDA": 0.3659, "PBE0": 0.3667, "ωB97M-V": 0.367, "Hartree–Fock": 0.3674, "MP2": 0.3669, "CCSD(T)": 0.3669, "ZBL": 0.3573, "Kr–C": 0.3759, "Molière": 0.3795}, "formulas'_errors_in_%_of_r²SCAN's_distance": {"ZBL": -2.6, "Kr–C": 2.5, "Molière": 3.4}, "of_the_methods_but_Hartree–Fock": {"spread_in_%_of_r²SCAN's_distance": 0.3, "against_ZBL": "all stop the atoms farther apart"}}, {"energy_eV": 3000, "distance_Å": {"r²SCAN": 0.2256, "LDA": 0.2253, "PBE0": 0.2256, "ωB97M-V": 0.2257, "Hartree–Fock": 0.2259, "MP2": 0.2257, "CCSD(T)": 0.2257, "ZBL": 0.2178, "Kr–C": 0.2253, "Molière": 0.2212}, "formulas'_errors_in_%_of_r²SCAN's_distance": {"ZBL": -3.5, "Kr–C": -0.2, "Molière": -2.0}, "of_the_methods_but_Hartree–Fock": {"spread_in_%_of_r²SCAN's_distance": 0.2, "against_ZBL": "all stop the atoms farther apart"}}]}, "momentum_transfer_cross_section": {"about": "The classical scattering integral of 1 − cos θ over the impact area, at that energy in the centre-of-mass frame, by our own quadrature. A calculated curve counts only where it's positive, so the pair's attraction is left out. The nuclear stopping is the energy that the moving atom loses to one at rest, integrated over the impact area, and so is that area times half its loss in a head-on collision. It's for the elements' mean masses, and leaves out electronic stopping.", "values": [{"energy_eV": 100, "area_Å²": {"r²SCAN": 2.58, "LDA": 2.55, "PBE0": 2.58, "ωB97M-V": 2.59, "Hartree–Fock": 2.61, "MP2": 2.58, "CCSD(T)": 2.59, "ZBL": 2.51, "Kr–C": 2.85, "Molière": 3.39}, "formulas'_errors_in_%_of_r²SCAN's_area": {"ZBL": -2.5, "Kr–C": 10.8, "Molière": 31.5}, "nuclear_stopping": {"Al on Al": {"energy_in_the_laboratory_eV": 200, "eV_Å²": {"r²SCAN": 258.0, "ZBL": 251.0}}}}, {"energy_eV": 300, "area_Å²": {"r²SCAN": 1.39, "LDA": 1.38, "PBE0": 1.39, "ωB97M-V": 1.39, "Hartree–Fock": 1.39, "MP2": 1.39, "CCSD(T)": 1.39, "ZBL": 1.29, "Kr–C": 1.46, "Molière": 1.7}, "formulas'_errors_in_%_of_r²SCAN's_area": {"ZBL": -6.9, "Kr–C": 5.5, "Molière": 22.4}, "nuclear_stopping": {"Al on Al": {"energy_in_the_laboratory_eV": 600, "eV_Å²": {"r²SCAN": 416.0, "ZBL": 387.0}}}}, {"energy_eV": 1000, "area_Å²": {"r²SCAN": 0.608, "LDA": 0.603, "PBE0": 0.607, "ωB97M-V": 0.608, "Hartree–Fock": 0.611, "MP2": 0.608, "CCSD(T)": 0.608, "ZBL": 0.554, "Kr–C": 0.621, "Molière": 0.664}, "formulas'_errors_in_%_of_r²SCAN's_area": {"ZBL": -8.8, "Kr–C": 2.1, "Molière": 9.3}, "nuclear_stopping": {"Al on Al": {"energy_in_the_laboratory_eV": 2000, "eV_Å²": {"r²SCAN": 608.0, "ZBL": 554.0}}}}, {"energy_eV": 3000, "area_Å²": {"r²SCAN": 0.239, "LDA": 0.238, "PBE0": 0.239, "ωB97M-V": 0.239, "Hartree–Fock": 0.239, "MP2": 0.239, "CCSD(T)": 0.239, "ZBL": 0.224, "Kr–C": 0.244, "Molière": 0.243}, "formulas'_errors_in_%_of_r²SCAN's_area": {"ZBL": -6.2, "Kr–C": 2.3, "Molière": 1.6}, "nuclear_stopping": {"Al on Al": {"energy_in_the_laboratory_eV": 6000, "eV_Å²": {"r²SCAN": 716.0, "ZBL": 672.0}}}}]}, "electronic_states": {"about": "In r²SCAN. The screening is the energy as a share of the bare nuclei's repulsion. The spin is the excess of electrons with one spin over those with the other, or 2S. Where S² is well over S(S + 1), the determinant mixes several spin states, and its spin needn't be the true ground state's. Other methods' spins are given where their lowest configuration's differs. A dipole is positive if the second atom's end is. The next configuration's energy is over the lowest's, and is given only where one that was run lies within 1 eV. It has to differ in its numbers of σ, π, δ or φ electrons, or of doubly filled orbitals.", "values": [{"distance_Å": 0.1, "screening": 0.513, "electrons": "13 σ, 12 π, 1 δ", "spin": 2, "S²": 2.0, "highest_filled_level_eV": -2.49, "starts_tried": 11}, {"distance_Å": 0.125, "screening": 0.45, "electrons": "13 σ, 12 π, 1 δ", "spin": 2, "S²": 2.0, "highest_filled_level_eV": -1.65, "spin_in_other_methods": {"Hartree–Fock": 0}, "next_configuration_eV": 0.91, "starts_tried": 12}, {"distance_Å": 0.15, "screening": 0.399, "electrons": "13 σ, 12 π, 1 δ", "spin": 2, "S²": 2.0, "highest_filled_level_eV": -1.35, "spin_in_other_methods": {"LDA": 0, "PBE0": 0, "ωB97M-V": 0, "Hartree–Fock": 0, "MP2": 0, "CCSD(T)": 0}, "next_configuration_eV": 0.07, "starts_tried": 10}, {"distance_Å": 0.2, "screening": 0.315, "electrons": "14 σ, 12 π", "spin": 0, "S²": 0.0, "highest_filled_level_eV": -4.14, "next_configuration_eV": 0.63, "starts_tried": 9}, {"distance_Å": 0.25, "screening": 0.248, "electrons": "14 σ, 12 π", "spin": 0, "S²": 0.0, "highest_filled_level_eV": -4.7, "next_configuration_eV": 0.87, "starts_tried": 9}, {"distance_Å": 0.3, "screening": 0.198, "electrons": "14 σ, 12 π", "spin": 0, "S²": 0.0, "highest_filled_level_eV": -5.18, "starts_tried": 10}, {"distance_Å": 0.35, "screening": 0.161, "electrons": "14 σ, 12 π", "spin": 0, "S²": 0.36, "highest_filled_level_eV": -5.62, "starts_tried": 10}, {"distance_Å": 0.4, "screening": 0.134, "electrons": "14 σ, 12 π", "spin": 0, "S²": 0.6, "highest_filled_level_eV": -6.05, "next_configuration_eV": 0.77, "starts_tried": 10}, {"distance_Å": 0.45, "screening": 0.115, "electrons": "14 σ, 12 π", "spin": 0, "S²": 0.62, "highest_filled_level_eV": -6.42, "next_configuration_eV": 0.79, "starts_tried": 11}, {"distance_Å": 0.5, "screening": 0.102, "electrons": "14 σ, 12 π", "spin": 0, "S²": 0.0, "highest_filled_level_eV": -6.92, "starts_tried": 7}, {"distance_Å": 0.6, "screening": 0.0718, "electrons": "14 σ, 12 π", "spin": 0, "S²": 0.0, "highest_filled_level_eV": -5.91, "next_configuration_eV": 0.59, "starts_tried": 8}, {"distance_Å": 0.7, "screening": 0.0492, "electrons": "15 σ, 11 π", "spin": 2, "S²": 2.02, "highest_filled_level_eV": -5.64, "spin_in_other_methods": {"ωB97M-V": 0, "CCSD(T)": 0}, "next_configuration_eV": 0.3, "starts_tried": 14}, {"distance_Å": 0.8, "screening": 0.0346, "electrons": "15 σ, 11 π", "spin": 2, "S²": 2.02, "highest_filled_level_eV": -5.44, "next_configuration_eV": 0.69, "starts_tried": 14}, {"distance_Å": 0.9, "screening": 0.0253, "electrons": "15 σ, 11 π", "spin": 2, "S²": 2.02, "highest_filled_level_eV": -5.34, "next_configuration_eV": 0.71, "starts_tried": 14}, {"distance_Å": 1.0, "screening": 0.0192, "electrons": "15 σ, 11 π", "spin": 2, "S²": 2.02, "highest_filled_level_eV": -5.26, "next_configuration_eV": 0.56, "starts_tried": 14}, {"distance_Å": 1.1, "screening": 0.0149, "electrons": "15 σ, 11 π", "spin": 2, "S²": 2.02, "highest_filled_level_eV": -5.16, "next_configuration_eV": 0.41, "starts_tried": 14}, {"distance_Å": 1.2, "screening": 0.0118, "electrons": "15 σ, 11 π", "spin": 2, "S²": 2.02, "highest_filled_level_eV": -5.01, "next_configuration_eV": 0.22, "starts_tried": 14}, {"distance_Å": 1.3, "screening": 0.00935, "electrons": "16 σ, 10 π", "spin": 2, "S²": 2.02, "highest_filled_level_eV": -5.15, "next_configuration_eV": 0.02, "starts_tried": 14}, {"distance_Å": 1.4, "screening": 0.00718, "electrons": "16 σ, 10 π", "spin": 2, "S²": 2.02, "highest_filled_level_eV": -5.18, "next_configuration_eV": 0.28, "starts_tried": 13}, {"distance_Å": 1.5, "screening": 0.00531, "electrons": "16 σ, 10 π", "spin": 2, "S²": 2.02, "highest_filled_level_eV": -5.23, "next_configuration_eV": 0.56, "starts_tried": 15}, {"distance_Å": 1.6, "screening": 0.00371, "electrons": "16 σ, 10 π", "spin": 2, "S²": 2.02, "highest_filled_level_eV": -5.29, "next_configuration_eV": 0.85, "starts_tried": 15}, {"distance_Å": 1.8, "screening": 0.00123, "electrons": "16 σ, 10 π", "spin": 2, "S²": 2.02, "highest_filled_level_eV": -5.32, "starts_tried": 15}, {"distance_Å": 2.0, "screening": -0.000345, "electrons": "16 σ, 10 π", "spin": 2, "S²": 2.02, "highest_filled_level_eV": -4.94, "starts_tried": 16}, {"distance_Å": 2.2, "screening": -0.00123, "electrons": "16 σ, 10 π", "spin": 2, "S²": 2.02, "highest_filled_level_eV": -4.65, "next_configuration_eV": 0.75, "starts_tried": 16}]}, "convergence_with_the_basis": [{"distance_Å": 0.25, "r²SCAN_eV": {"double_zeta": 2440.2, "triple_zeta": 2413.0, "quadruple_zeta": 2411.6}, "triple_over_quadruple_in_%": 0.1}, {"distance_Å": 0.6, "r²SCAN_eV": {"double_zeta": 292.9, "triple_zeta": 291.3, "quadruple_zeta": 291.2}, "triple_over_quadruple_in_%": 0.0}, {"distance_Å": 1.1, "r²SCAN_eV": {"double_zeta": 33.29, "triple_zeta": 33.01, "quadruple_zeta": 32.99}, "triple_over_quadruple_in_%": 0.1}, {"distance_Å": 1.8, "r²SCAN_eV": {"double_zeta": 1.731, "triple_zeta": 1.666, "quadruple_zeta": 1.669}, "triple_over_quadruple_in_%": -0.1}], "against_VASP": {"about": "How close VASP's PAW files can come. These are other runs than those above: r²SCAN without spin and with Fermi smearing of 0.3 eV, for the pair and its atoms, so that both codes treat spin and occupations alike. The values are free energies. VASP had its PBE-made files, a cubic box of 11 Å and the stated cutoff. Its error is against PySCF with all electrons, and includes those of its frozen cores, its overlapping spheres, its cutoff and its box, and that of PySCF's basis. The box's reached 3.5% in tests with Cs, at 3 eV. VASP's error is given as a percentage only where the all-electron repulsion is over 3 eV. A null is a run that didn't converge or finish, as VASP's may not where its spheres overlap far.", "values": [{"distance_Å": 0.6, "all_electrons_eV": 291.8, "VASP_eV": {"Al at 400 eV": 90.26, "Al_sv_GW at 900 eV": null}, "error_in_%": {"Al at 400 eV": -69.1}}, {"distance_Å": 0.7, "all_electrons_eV": 171.5, "VASP_eV": {"Al at 400 eV": 73.48, "Al_sv_GW at 900 eV": null}, "error_in_%": {"Al at 400 eV": -57.2}}, {"distance_Å": 0.8, "all_electrons_eV": 105.9, "VASP_eV": {"Al at 400 eV": 59.95, "Al_sv_GW at 900 eV": null}, "error_in_%": {"Al at 400 eV": -43.4}}, {"distance_Å": 0.9, "all_electrons_eV": 69.0, "VASP_eV": {"Al at 400 eV": 48.06, "Al_sv_GW at 900 eV": null}, "error_in_%": {"Al at 400 eV": -30.4}}, {"distance_Å": 1.0, "all_electrons_eV": 47.19, "VASP_eV": {"Al at 400 eV": 38.03, "Al_sv_GW at 900 eV": null}, "error_in_%": {"Al at 400 eV": -19.4}}, {"distance_Å": 1.1, "all_electrons_eV": 33.53, "VASP_eV": {"Al at 400 eV": 29.77, "Al_sv_GW at 900 eV": null}, "error_in_%": {"Al at 400 eV": -11.2}}, {"distance_Å": 1.2, "all_electrons_eV": 24.42, "VASP_eV": {"Al at 400 eV": 22.97, "Al_sv_GW at 900 eV": 25.12}, "error_in_%": {"Al at 400 eV": -5.9, "Al_sv_GW at 900 eV": 2.9}}, {"distance_Å": 1.3, "all_electrons_eV": 17.93, "VASP_eV": {"Al at 400 eV": 17.4, "Al_sv_GW at 900 eV": 18.33}, "error_in_%": {"Al at 400 eV": -2.9, "Al_sv_GW at 900 eV": 2.2}}, {"distance_Å": 1.4, "all_electrons_eV": 13.06, "VASP_eV": {"Al at 400 eV": 12.87, "Al_sv_GW at 900 eV": 13.18}, "error_in_%": {"Al at 400 eV": -1.5, "Al_sv_GW at 900 eV": 0.9}}, {"distance_Å": 1.5, "all_electrons_eV": 9.298, "VASP_eV": {"Al at 400 eV": 9.214, "Al_sv_GW at 900 eV": 9.302}, "error_in_%": {"Al at 400 eV": -0.9, "Al_sv_GW at 900 eV": 0.0}}, {"distance_Å": 1.6, "all_electrons_eV": 6.365, "VASP_eV": {"Al at 400 eV": 6.321, "Al_sv_GW at 900 eV": 6.34}, "error_in_%": {"Al at 400 eV": -0.7, "Al_sv_GW at 900 eV": -0.4}}, {"distance_Å": 1.8, "all_electrons_eV": 2.394, "VASP_eV": {"Al at 400 eV": 2.372, "Al_sv_GW at 900 eV": 2.367}}]}, "run_times": ["a free atom's levels in PySCF, in r²SCAN and then Hartree–Fock, to choose its frozen core (1 atoms): 2 s on 16 vCPUs (AMD EPYC).", "all-electron runs of a free atom in PySCF: a search of its configurations in r²SCAN, and then LDA, PBE0, ωB97M-V, Hartree–Fock, MP2 and CCSD(T) (1 atoms): 30 s on 16 vCPUs (AMD EPYC).", "all-electron runs of the pair at each distance in PySCF: a search of its configurations in r²SCAN, and then LDA, PBE0, ωB97M-V, Hartree–Fock, MP2 and CCSD(T) (2 atoms): 1,419 s on 16 vCPUs (Intel Xeon).", "a search of the pair's configurations, in all-electron Hartree–Fock in PySCF (2 atoms): 121 s on 16 vCPUs (AMD EPYC).", "a wider search of the pair's configurations, in all-electron r²SCAN in PySCF (2 atoms): 68 s on 16 vCPUs (AMD EPYC).", "all-electron r²SCAN single points without spin in PySCF, of the pair and its atoms (2 atoms): 34 s on 16 vCPUs (Intel Xeon)."]}